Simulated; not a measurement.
{"formula": "GaVO4", "space_group": "C2/m", "property": "doping limits", "method": {"name": "r²SCAN supercells of the charged native defects, at one k-point, corrected for their size, and set against HSE06's band edges", "program": "VASP 6.6.1, with our DFT code for the band edges and the permittivity, and pydefect 0.10.1 for the correction", "known_error": "Where two crystals' limits differed by 0.75 eV or more, the one with the lower value had reached the higher measured carrier density in 26 of 26 p-type pairs, mostly against three oxides, and 36 of 47 n-type ones, and in wide gaps the limits can be too hopeful by 0.7 eV or more."}, "notes": ["The limits are from vacancies of Ga, V and O; interstitial Ga, V and O; the antisites O on Ga, O on V, Ga on O, V on O, V on Ga and Ga on V. Of the sites of O, only three were calculated. Net charges are in brackets, with any spin. With its electrons paired, each is taken at its usual charges, or, if it has none, at growing charges of both signs, up to one that is too great for it, and beyond 4 only as far as its ions' full charges lead. Unpaired electrons are tried where one of those states has a level for them. A listed state needn't be the defect's stable one anywhere in the gap, and at a high charge may include carriers that the host traps beside it. The supercell has 96 atoms, and its images lie 9.8 Å apart. There, at one mean-value k-point, away from Γ, VASP relaxed 124 defect structures with PBEsol, and then, with r²SCAN, each defect's best at each charge that it held. A relaxation stops, often at its first step in the second functional, once it is predicted to gain under 4 meV more in the first or 8 meV in the second, and that gain is counted. One that runs out of steps may have up to 50 meV left. The size correction (after Kumagai and Oba) uses a static permittivity of 16 to 75 by axis.", "A limit is the Fermi level at which the first of these native defects costs nothing, and says nothing of whether a dopant dissolves or is shallow.", "The remaining notes are on the crystal's structure and ground state.", "In our tests on thirteen oxides of pentavalent V, the gap in r²SCAN was from 13% narrower than the measured one to 30% wider, and more often wider."], "caution": "Some of these results are doubtful; see the notes after them.", "structure": {"cell": {"a": 12.028, "b": 3.615, "c": 6.548, "beta": 107.58}, "sites": [["Ga", "4i", 0.1991, 0, 0.3076], ["V", "4i", 0.0996, 0, 0.7348], ["O", "4i", 0.0488, 0, 0.3491], ["O", "4i", 0.1366, 0, 0.9978], ["O", "4i", 0.2557, 0, 0.6515], ["O", "4i", 0.3712, 0, 0.3046]], "relaxed_in": "r²SCAN", "starting_structure": "a calculated one from the Alexandria database"}, "values": {"host_band_gap_eV": 3.71, "p_type_limit_above_valence_band_eV": 2.15, "n_type_limit_below_conduction_band_eV": 0.41, "growth_for_these_limits": "the best for each doping", "are_only_lower_bounds": true}, "ground_state": {"method": "r²SCAN", "program": "our DFT code", "energy_above_hull_meV_per_atom": 24, "magnetic_order": "none"}, "notes_on_the_results": {"notes": ["Aligned by the mean electrostatic potential, HSE06's valence-band top lies 0.69 eV below r²SCAN's, and its conduction-band bottom 0.50 eV above r²SCAN's, whose gap is 2.53 eV with the supercell's settings. HSE06 can make a gap this wide too narrow, and both limits too hopeful. In our tests the limits were up to 0.7 eV too hopeful in main-group oxides and nitrides, and the gaps fell shortest in salts, while those of titanates and a tantalate were about right. The chemical potentials are bounded by the crystal's competing phases, calculated in our DFT code with r²SCAN at 0 K, and by O₂ at 1000 K and 1 bar, with free energies from CODATA and the NIST-JANAF tables. Any lower form of its own formula is ignored. These energies put the crystal 9 meV per atom above its competing phases of other formulas, which is within the functional's error, so it is taken as level with them, which narrows the chemical potentials' range or fixes them.", "p-type limit: 2.15 eV, counted from the valence-band top into the gap. With the Fermi level there, V on Ga (2+) costs nothing. This is with chemical potentials, counted from the elements at 0 K, of −3.57 eV for Ga, −5.93 eV for V and −1.10 eV for O, in equilibrium with O₂ gas at 1000 K and 1 bar, solid Ga₂O₃ from the Materials Project and solid GaV₃O₉ from Alexandria. The limit depends on how stable solid GaV₃O₉ really is, for which only a predicted structure was used.", "In that growth, with the Fermi level at the valence-band top, the formation energies, in the order in which the donors would pin it, are −4.30 eV for V on Ga (2+), −1.96 eV for V on Ga (+, spin 1/2), −3.17 eV for the O vacancy (2+), −9.93 eV for V on O (7+), −7.08 eV for Ga on O (5+), −7.89 eV for V on O (6+, spin 1/2), −6.40 eV for V on O (5+, spin 1), −5.01 eV for Ga on O (4+, spin 1/2), −3.62 eV for interstitial Ga (3+), −4.68 eV for interstitial V (4+, spin 1/2), −5.83 eV for interstitial V (5+), −3.89 eV for V on O (4+, spin 3/2), −2.21 eV for Ga on O (3+), −0.67 eV for the O vacancy (+, spin 1/2), −1.26 eV for interstitial Ga (2+, spin 1/2), −1.32 eV for V on O (3+, spin 1), 0.40 eV for Ga on O (2+, spin 1/2), 1.35 eV for V on O (2+, spin 1/2), 2.84 eV for O on Ga (3+), 3.47 eV for O on Ga (2+, spin 1/2), 1.74 eV for interstitial Ga (+), 3.00 eV for Ga on O (+, spin 1), 4.02 eV for V on O (+, spin 2) and 6.27 eV for O on Ga (+). For a lower form of V on O (5+, spin 1) there is only a rough estimate from PBEsol, by which it would pin the Fermi level later. V on Ga (2+) has 5 O at 1.67 to 1.99 Å, where Ga had 6 O at 1.88 to 2.15 Å (of which 1 O is now 2.38 Å away).", "n-type limit: 0.41 eV, counted from the conduction-band bottom into the gap. With the Fermi level there, the Ga vacancy (3−) costs nothing. This is with chemical potentials, counted from the elements at 0 K, of −3.07 eV for Ga, −5.10 eV for V and −1.43 eV for O, in equilibrium with solid Ga₂O₃ from the Materials Project, solid GaV₃O₉ from Alexandria and solid V₆O₁₃ from the Materials Project. The limit depends on how stable solid GaV₃O₉ really is, for which only a predicted structure was used.", "In that growth, with the Fermi level at the conduction-band bottom, the formation energies, in the order in which the acceptors would pin it, are −1.23 eV for the Ga vacancy (3−), −0.46 eV for Ga on V (2−), −0.45 eV for interstitial O (2−), 0.34 eV for the V vacancy (5−), 2.20 eV for the V vacancy (4−, spin 1/2), 1.79 eV for O on Ga (3−), 2.01 eV for the Ga vacancy (2−, spin 1/2), 4.20 eV for O on V (3−), 1.47 eV for Ga on V (−, spin 1/2), 3.36 eV for O on Ga (2−, spin 1/2), 4.88 eV for O on V (2−, spin 1/2), 2.63 eV for interstitial O (−, spin 1/2), 5.24 eV for O on Ga (−) and 7.44 eV for O on V (−). Around the Ga vacancy (3−), its 6 nearest O (at first 1.88 to 2.15 Å away) move by up to 0.4 Å outwards.", "O on V (+) is left out, since it doesn't hold that charge here, and takes electrons from the valence band or from distant atoms. O on Ga (5−), O on Ga (4−), O on V (5−), O on V (4−), Ga on O (−), Ga on V (4−), Ga on V (3−) and V on O (−) are left out, since each doesn't hold that charge here, and gives electrons to the conduction band or to distant atoms. Whether a defect holds a charge was tested only in PBEsol or r²SCAN, so a state that is left out might be held with the Fermi level between r²SCAN's band edge and HSE06's. The n-type limit lies beyond r²SCAN's own band edge, so such a state could pin the Fermi level sooner. A hole or an electron in a wide orbital that is made of a band's own states is taken to move with that band's edge from r²SCAN to HSE06. The formation energies above include that change, which is 0.69 eV for the Ga vacancy (2−, spin 1/2).", "A self-trapped electron in the perfect crystal, which isn't counted here, costs nothing with the Fermi level 0.50 eV below the conduction-band bottom, so by this method it pins the Fermi level there first.", "A separate study of V on Ga found a state at a charge of −1 that isn't counted here. In the same growth it would put the n-type limit at 0.69 eV, so the one that is given may be too hopeful.", "The remaining notes are on the crystal's structure and ground state.", "The crystal lies 24 meV per atom above another structure of this formula, one built by analogy with a form of InVO₄, in space group Cmcm."]}, "run_times": {"this_property": ["Our DFT code, r²SCAN single point (12 atoms, 80 k-points): 9 s on 4 vCPUs (Intel Xeon).", "Our DFT code, HSE06 single point with band energies (12 atoms, 80 k-points, bands at 7 k-points): 1.8 min on 16 vCPUs (Intel Xeon).", "Our DFT code, r²SCAN single point with band energies (12 atoms, 196 k-points, bands at 4 k-points): 8 s on 4 vCPUs (Intel Xeon).", "Our DFT code, r²SCAN DFPT Γ-point phonons, permittivity and Born charges with their ground state (12 atoms, 108 k-points, further k-points of its own for the field's response): 27 s on 16 vCPUs (AMD EPYC).", "pydefect, finite-size charge corrections, 169 runs: 2 to 5 s each on 4 vCPUs, summing to 9.2 min.", "Its runs, timed or not, include those on the perfect crystal, and any on an element, but not those behind its hull of competing phases."]}}